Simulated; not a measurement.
{"formula": "BaBiNbO6", "space_group": "P-31c", "property": "band gap under pressure", "method": {"name": "r²SCAN, from cells of slightly less and more volume with the shape and atoms relaxed, at 0 K", "program": "dft", "known_error": "In our tests of r²SCAN on nine mostly stiff crystals without moments, the gap's dE/d ln V was on average 1.0 eV from the measured one and its dE/dP 7 meV per GPa, though a soft crystal's error per GPa can be many times that."}, "notes": ["The slopes leave out spin–orbit coupling, which can change them.", "The remaining notes are on the crystal's structure and ground state.", "The gap in r²SCAN is typically 20 to 30% too narrow, by our tests."], "values": {"gap_slope_with_pressure_meV_per_GPa": 26.0, "gap_slope_with_log_volume_eV": -1.85, "least_direct_gap_slope_with_log_volume_eV": -1.29, "hydrostatic_bulk_modulus_GPa": 71.4}, "structure": {"cell": {"a": 5.521, "c": 11.337}, "sites": [["Ba", "2b", 0, 0, 0], ["Bi", "2c", "1/3", "2/3", 0.25], ["Nb", "2d", "2/3", "1/3", 0.25], ["O", "12i", 0.0138, 0.3982, 0.6489]], "relaxed_in": "r²SCAN", "starting_structure": "a calculated one from the Alexandria database"}, "ground_state": {"method": "r²SCAN", "program": "dft", "energy_above_hull_meV_per_atom": 62, "band_gap_eV": 1.96, "band_gap_with_spin_orbit_eV": 1.98, "magnetic_order": "none"}, "notes_on_the_results": {"notes": ["With 2% less and more volume (steps of 0.02 in ln V), and the shape and atoms relaxed, the pressure changes by +1.48 and −1.38 GPa, which is a bulk modulus of 71.4 GPa. Each 1% of volume changes a by 0.14% and c by 0.72%.", "The r²SCAN gap changes by +36 meV when squeezed and by −38 meV when stretched, so dE/d ln V is −1.85 eV and dE/dP is 26.0 meV per GPa.", "The least direct gap changes by +26 meV when squeezed and by −26 meV when stretched, so its dE/d ln V is −1.29 eV and its dE/dP is 18.1 meV per GPa."]}, "run_times": {"this_property": ["r²SCAN relaxation in a fixed cell, 5 runs (18 atoms, 196 k-points): from 9 s (1 step) to 16 s (4 steps) on 16 vCPUs (AMD EPYC), summing to 63 s.", "r²SCAN single point with band energies, 3 runs (18 atoms, 32 k-points): from 14 s (bands at 32 k-points) to 16 s (bands at 31 k-points) on 4 vCPUs (AMD EPYC), summing to 45 s.", "Together these used 20 vCPU-minutes."]}}